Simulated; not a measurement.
{"formula": "CsInCl3", "space_group": "I4/m", "property": "relaxed structure and ground state", "method": {"name": "PBEsol", "program": "dft", "in_general": "The crystal is relaxed with density functional theory in a plane-wave PAW code, using PBEsol, a GGA functional, with spin. DFT starts from a learned potential's guess (PET-MAD or PET-OMat) where that lies near the starting structure, and from the starting structure too where the guess goes far. A few collinear magnetic orders are tried wherever a moment survives, and the relaxation keeps the starting symmetry unless such an order lowers it. All this is at 0 K, for perfectly ordered crystals, without zero-point energy, spin–orbit coupling, a Hubbard U or long-range dispersion forces."}, "values": {"volume_Å3_per_atom": 31.11, "density_g_per_cm3": 3.78, "formation_energy_eV_per_atom": -1.518, "band_gap_eV": 1.73, "least_direct_gap_eV": 1.86, "magnetic_order": "none"}, "structure": {"cell": {"a": 16.862, "c": 10.942}, "sites": [["Cs", "4d", 0, 0.5, 0.25], ["Cs", "16i", 0.1086, 0.2125, 0.2196], ["In", "2a", 0, 0, 0], ["In", "2b", 0, 0, 0.5], ["In", "8h", 0.0929, 0.6939, 0], ["In", "8h", 0.2455, 0.4168, 0], ["Cl", "4e", 0, 0, 0.2698], ["Cl", "8h", 0.049, 0.8371, 0], ["Cl", "8h", 0.0496, 0.3512, 0], ["Cl", "8h", 0.1374, 0.5529, 0], ["Cl", "8h", 0.2363, 0.7408, 0], ["Cl", "8h", 0.3632, 0.5627, 0], ["Cl", "16i", 0.0941, 0.6996, 0.2338]], "relaxed_in": "PBEsol", "starting_structure": "a calculated one from the Open Quantum Materials Database", "before_relaxation": {"space_group": "I4/m", "cell": {"a": 17.144, "c": 11.125}, "sites": [["Cs", "4d", 0, 0.5, 0.25], ["Cs", "16i", 0.1081, 0.2121, 0.2206], ["In", "2a", 0, 0, 0], ["In", "2b", 0, 0, 0.5], ["In", "8h", 0.0928, 0.6943, 0], ["In", "8h", 0.244, 0.4163, 0], ["Cl", "4e", 0, 0, 0.2711], ["Cl", "8h", 0.0482, 0.8363, 0], ["Cl", "8h", 0.0486, 0.351, 0], ["Cl", "8h", 0.1374, 0.5544, 0], ["Cl", "8h", 0.2351, 0.7421, 0], ["Cl", "8h", 0.3642, 0.5626, 0], ["Cl", "16i", 0.0942, 0.6995, 0.2325]]}}, "notes_on_the_results": {"notes": ["Relaxed CsInCl₃: space group I4/m, 50 atoms in the primitive cell, 31.11 Å³ per atom, 3.78 g/cm³", "Neighbours: Cs1 has 12 Cl (4 at 3.69, 4 at 3.72 and 4 at 3.81 Å) [CsCl₁₂ cuboctahedron]. Cs2 has 11 Cl at 3.41 to 4.09 Å. In1 has 6 Cl (4 at 2.87 and 2 at 2.95 Å) [InCl₆ octahedron]. In2 and In3 have 6 Cl at 2.49 to 2.56 Å [InCl₆ octahedron]. In4 has 7 Cl at 2.93 to 3.48 Å [distorted InCl₇ pentagonal bipyramid]. Cl1, Cl2, Cl4 and Cl7 have 2 In (1 at 2.49 to 2.56 and 1 at 2.87 to 3.02 Å) (159 to 180° apart) and 4 Cs at 3.64 to 4.09 Å. Cl3 has 2 In at 2.52 and 3.48 Å and 4 Cs (2 at 3.50 and 2 at 3.81 Å). Cl5 has 2 In at 2.54 and 3.05 Å (166° apart) and 4 Cs (2 at 3.52 and 2 at 3.89 Å). Cl6 has 3 In (1 at 2.54, 1 at 3.16 and 1 at 3.36 Å) and 2 Cs at 3.41 Å.", "Formation energy: −1.518 eV per atom, from bcc Cs (space group Im-3m), tetragonal In (space group I4/mmm) and Cl₂ molecules.", "Magnetism: no moments survive from a start with parallel spins.", "Band gap (PBEsol): 1.73 eV, indirect, from the zone-boundary point k = (0.5, 0.5, 0) to the zone-boundary point k = (0.5, 0, 0.5). The least direct gap is 1.86 eV, at the zone-boundary point k = (0.5, 0, 0.5). Here k is in the reciprocal axes of the conventional cell."]}, "run_times": {"this_calculation": ["The learned potential PET-MAD, first guess at the structure, which DFT may not use (50 atoms): 18 s on 4 vCPUs (AMD EPYC).", "PBEsol single point (50 atoms, 2×2×2 k-mesh, spin-polarised): 15 s on 16 vCPUs (AMD EPYC).", "PBEsol relaxation, 2 runs (50 atoms): 21 s (2×2×2 k-mesh, 9 steps) and 23 s (45 k-points, 2 steps) on 16 vCPUs (AMD EPYC).", "PBEsol single point with band energies, 2 runs (50 atoms, 3×3×3 k-mesh): 30 s (bands at 34 k-points) and 40 s (bands at 39 k-points) on 16 vCPUs (AMD EPYC).", "Together these used 36 vCPU-minutes."]}}